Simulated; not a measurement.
{"formula": "Mg3Pt12Ge", "space_group": "P4/mmm", "property": "optical response and colour of a metal", "method": {"name": "r²SCAN", "program": "dft", "known_error": "In our tests on 21 metals, its reflectance near 633 nm missed the measured one by 4 percentage points in the median, but by 19 to 28 in copper, TiN and AuAl₂, and in an earlier test by 38 in VN."}, "notes": ["The spectrum is that of independent particles, without local fields or spin–orbit coupling. The free electrons' damping isn't calculated, but taken as 0.1 eV. The transitions between bands are smeared by 0.1 eV, and their lifetimes, which would smooth peaks and dips, are left out.", "A reflectance is a flat surface's at normal incidence, and the colour is that of its mirror reflection in daylight. They and ε are means over polarisations. The film is free-standing and has that mean ε, and the sunlight is AM1.5G. The sphere is far smaller than the wavelength, and a value for a range is a mean over photon energy. The dip is the lowest clear local minimum from 390 to 750 nm, and its place is only rough.", "The lowest plasmon is taken as the first energy at which ε₁ rises through zero with an ε₂ under 2, or under 5 if that zero is sharp. The strongest peak of energy loss can lie far higher. Over 8 eV ε₁ often grazes zero, so the plasmon can be many eV wide, and another zero could have counted. Its energy hasn't been tested against measurement."], "values": {"unscreened_plasma_energy_of_free_electrons_eV": 4.55, "least_unscreened_plasma_energy_over_polarisations_eV": 3.81, "polarisation_of_plasmon_and_onset": "across c", "lowest_plasmon_eV": 20.23, "interband_onset_eV": null, "reflectance_percent": {"450 nm": 61, "550 nm": 66, "633 nm": 64, "650 nm": 63}, "permittivity_at_633_nm": {"ε1": -2.4, "ε2": 38}, "dip_in_reflectance": {"wavelength_nm": 700, "reflectance_percent": 60}, "interband_ε2": {"0.5 eV": 53, "0.75 eV": 43, "1 eV": 35, "1.25 eV": 32, "1.5 eV": 34, "2 eV": 37, "3 eV": 16, "5 eV": 6.2}, "plasmonic_quality_−ε1/ε2_at_633_nm": 0.06, "colour_CIELAB": {"L*": 84, "a*": -1, "b*": 4, "C*": 4}, "sunlight_absorbed_by_an_opaque_piece_percent": 36, "daylight_through_a_10_nm_film_percent": 14, "width_of_hyperbolic_range_eV": 0.0, "absorption_of_a_small_sphere_in_water_um2_per_um3": {"400 to 700 nm": 12, "700 to 1350 nm": 4.2}, "mean_interband_ε2_from_800_to_2500_nm": 38}, "structure": {"cell": {"a": 3.92, "c": 15.767}, "sites": [["Mg", "1a", 0, 0, 0], ["Mg", "2g", 0, 0, 0.2491], ["Pt", "1c", 0.5, 0.5, 0], ["Pt", "1d", 0.5, 0.5, 0.5], ["Pt", "2h", 0.5, 0.5, 0.2503], ["Pt", "4i", 0, 0.5, 0.1249], ["Pt", "4i", 0, 0.5, 0.3749], ["Ge", "1b", 0, 0, 0.5]], "relaxed_in": "r²SCAN", "starting_structure": "a calculated one from the Alexandria database"}, "ground_state": {"method": "r²SCAN", "program": "dft", "energy_above_hull_meV_per_atom": 21, "magnetic_order": "none"}, "notes_on_the_results": {"notes": ["The free electrons' plasma energy is 4.55 eV (4.9 across c and 3.8 along c). The plasmon is given for light polarised across c, where the crystal conducts best. That polarisation's ε₁ first rises through zero at 1.25 eV, but with an ε₂ of 31 that is too damped to count as a plasmon. The lowest zero that is sharp, or has little loss, is the plasmon at 20.23 eV.", "For light polarised across c, the ε₂ of the transitions between bands is already over 1 at 0.3 eV, the lowest energy that is looked at, so no onset is given. A clear window, in which it stays under 1 just above the plasmon, is looked for only where the plasmon lies under 5 eV.", "At 633 nm, depending on the polarisation, it reflects 63% across c and 67% along c, a contrast of 4 points.", "The absorption of a small sphere of it in water has no strong, clear peak between 0.5 and 5 eV, but rises to 77 μm² per μm³ by 5 eV. The sphere's plasmon needs ε₁ near −3.5 and a small ε₂.", "From 1.50 eV to 1.67 eV, ε₁ is negative for one polarisation and positive for another, and that is the widest of several such stretches. But to count as hyperbolic it has to be larger in size than ε₂ in both, and no such range is 0.05 eV wide. Within that stretch it comes nearest at 1.60 eV, where ε is 2.2 + 33i across c and −0.86 + 34i along c."]}, "run_times": {"this_property": ["r²SCAN single point with independent-particle optics (16 atoms, 256 k-points, 128-point k-mesh for the optics, 267 bands, k·p interpolation between the k-points): 5.3 min on 4 vCPUs (Intel Xeon)."]}}